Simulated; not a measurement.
{"formula": "Rb3IrH6", "space_group": "Fm-3m", "property": "band gap under pressure", "method": {"name": "r²SCAN, from cells of slightly less and more volume with the shape and atoms relaxed, at 0 K", "program": "dft", "known_error": "In our tests of r²SCAN on nine mostly stiff crystals without moments, the gap's dE/d ln V was on average 1.0 eV from the measured one and its dE/dP 7 meV per GPa, though a soft crystal's error per GPa can be many times that."}, "notes": ["The slopes leave out spin–orbit coupling, which can change them.", "The remaining notes are on the crystal's structure and ground state.", "The gap in r²SCAN is typically 20 to 30% too narrow, by our tests.", "With spin–orbit coupling a gap in r²SCAN is usually too narrow, so it needn't be nearer the real one than the gap without."], "structure": {"cell": {"a": 8.681}, "sites": [["Rb", "4a", 0, 0, 0], ["Rb", "8c", 0.25, 0.25, 0.25], ["Ir", "4b", 0.5, 0.5, 0.5], ["H", "24e", 0.3071, 0, 0]], "relaxed_in": "r²SCAN", "starting_structure": "a calculated one from the Alexandria database"}, "values": {"gap_slope_with_pressure_meV_per_GPa": 126, "gap_slope_with_log_volume_eV": -3.34, "least_direct_gap_slope_with_log_volume_eV": -3.39, "hydrostatic_bulk_modulus_GPa": 26.5}, "ground_state": {"method": "r²SCAN", "program": "dft", "energy_above_hull_meV_per_atom": 0, "band_gap_eV": 3.59, "band_gap_with_spin_orbit_eV": 3.22, "magnetic_order": "none"}, "notes_on_the_results": {"notes": ["With 2% less and more volume (steps of 0.02 in ln V), and the shape and atoms relaxed, the pressure changes by +0.55 and −0.51 GPa, which is a bulk modulus of 26.5 GPa.", "The r²SCAN gap changes by +66 meV when squeezed and by −67 meV when stretched, so dE/d ln V is −3.34 eV and dE/dP is 125.8 meV per GPa.", "The least direct gap changes by +68 meV when squeezed and by −67 meV when stretched, so its dE/d ln V is −3.39 eV and its dE/dP is 127.7 meV per GPa."]}, "run_times": {"this_property": ["r²SCAN relaxation in a fixed cell, 3 runs (10 atoms, 6×6×6 k-mesh, 3 steps): 8 to 11 s each on 4 vCPUs (Intel Xeon), summing to 28 s.", "r²SCAN single point with band energies, 3 runs (10 atoms, 4×4×4 k-mesh, bands at 23 k-points): 6 s each on 4 vCPUs (Intel Xeon), summing to 18 s.", "Together these used 3.1 vCPU-minutes."]}}